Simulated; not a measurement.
{"formula": "MgGa2Se4", "space_group": "I-4", "property": "phonon spectrum", "method": {"name": "harmonic phonons by finite displacements in r²SCAN+rVV10", "program": "The DFT code for the forces and phonopy 4.13 for the interpolation, with our own scripts for the force constants and sums", "known_error": "In our tests of r²SCAN on insulators without moments, the highest optical frequency at Γ, without any longitudinal shift, was typically 1.3% from the measured one (91 crystals) and the entropy at 298 K 1.2% (62), with nine in ten within about 6 and 4%, but one soft polar mode was 30% too low."}, "notes": ["The force constants are from frozen waves at 4 distinct wavevectors, on a superlattice that is at least 11 Å across.", "The LO–TO splitting is from Born charges and ε∞ found by perturbation theory with r²SCAN.", "The optical frequencies at Γ are without the shift of the longitudinal modes.", "The sums over the modes are given whether or not the crystal survives to each temperature, and leave out anharmonicity and thermal expansion.", "An instability between the calculated wavevectors could be missed, as could a weak one to a uniform strain.", "The Debye temperature is that of a Debye spectrum with the same mean frequency, and can lie far from the usual one, which rests on the sound waves.", "The dispersion's lines are in the reciprocal axes of the conventional cell, and run from Γ up to the wave that doubles the primitive cell. A point with * is interpolated, which is least sure for the lowest branches, and can make a real mode imaginary. At ζ = 0 the longitudinal modes have their shift for that direction.", "Wavevectors q are in the reciprocal axes of the conventional cell.", "The remaining notes are on the crystal's structure and ground state.", "The gap in r²SCAN+rVV10 is typically 20 to 30% too narrow, by our tests."], "caution": "The crystal's structure or ground state is in some doubt; see the notes after the results.", "values": {"has_imaginary_modes": false, "highest_frequency_cm-1": 313, "optical_frequencies_at_gamma_cm-1": [81, 81, 104, 108, 108, 122, 134, 181, 205, 222, 238, 238, 251, 251, 255, 278, 278, 291], "highest_longitudinal_frequency_at_gamma_cm-1": 313, "frequencies_at_zone_boundary_cm-1": {"q = (1/2, 0, 1/2)": [43, 57, 73, 80, 86, 90, 101, 111, 123, 138, 167, 194, 223, 241, 246, 250, 256, 263, 278, 288, 303], "q = (1/2, 1/2, 0)": [45, 58, 59, 67, 73, 77, 97, 104, 125, 160, 187, 193, 225, 243, 246, 247, 257, 263, 282, 288, 294], "q = (0, 0, 1)": [65, 65, 74, 74, 83, 87, 87, 91, 101, 131, 180, 202, 236, 236, 243, 255, 255, 256, 293, 293, 311]}, "dispersion_cm-1": {"(ζ, 0, 0)": {"ζ = 0": [0, 0, 0, 81, 82, 104, 108, 108, 122, 134, 181, 205, 222, 238, 243, 251, 255, 259, 278, 291, 312], "ζ = 1/4*": [32, 38, 47, 77, 88, 92, 103, 113, 123, 134, 177, 201, 221, 240, 244, 251, 254, 260, 280, 286, 309], "ζ = 1/2*": [51, 55, 67, 76, 84, 96, 105, 110, 120, 139, 169, 192, 223, 241, 248, 249, 256, 263, 279, 287, 304], "ζ = 3/4*": [59, 63, 72, 79, 86, 91, 92, 97, 109, 138, 178, 192, 231, 238, 245, 253, 257, 261, 287, 297, 299], "ζ = 1": [65, 65, 74, 74, 83, 87, 87, 91, 101, 131, 180, 202, 236, 236, 243, 255, 255, 256, 293, 293, 311]}, "(ζ, ζ, 0)": {"ζ = 0": [0, 0, 0, 81, 82, 104, 108, 108, 122, 134, 181, 205, 222, 238, 243, 251, 255, 259, 278, 291, 312], "ζ = 1/8*": [21, 28, 37, 81, 83, 95, 104, 112, 123, 134, 179, 203, 222, 238, 244, 252, 253, 261, 279, 288, 310], "ζ = 1/4*": [39, 53, 61, 77, 80, 86, 95, 111, 124, 140, 179, 199, 222, 239, 245, 251, 256, 261, 282, 284, 304], "ζ = 3/8*": [47, 61, 62, 73, 75, 82, 87, 109, 124, 152, 185, 195, 224, 240, 246, 250, 257, 261, 283, 286, 296], "ζ = 1/2": [45, 58, 59, 67, 73, 77, 97, 104, 125, 160, 187, 193, 225, 243, 246, 247, 257, 263, 282, 288, 294]}, "(0, 0, ζ)": {"ζ = 0": [0, 0, 0, 81, 81, 105, 108, 108, 126, 134, 181, 205, 235, 238, 238, 251, 251, 263, 278, 278, 313], "ζ = 1/4*": [20, 20, 30, 82, 82, 102, 104, 104, 122, 136, 183, 202, 237, 237, 237, 252, 252, 262, 280, 280, 313], "ζ = 1/2*": [40, 40, 58, 82, 82, 94, 96, 96, 114, 136, 185, 199, 237, 237, 240, 254, 254, 260, 285, 285, 312], "ζ = 3/4*": [56, 56, 79, 79, 80, 87, 89, 89, 106, 134, 182, 201, 236, 236, 242, 255, 255, 257, 291, 291, 311], "ζ = 1": [65, 65, 74, 74, 83, 87, 87, 91, 101, 131, 180, 202, 236, 236, 243, 255, 255, 256, 293, 293, 311]}}, "density_of_states": {"bin_width_cm-1": 20, "percent_of_modes": [0, 1, 8, 10, 13, 6, 5, 2, 4, 6, 0, 7, 17, 5, 11, 3]}, "mean_frequency_cm-1": 171, "mean_frequency_by_element_cm-1": {"Mg": 248, "Ga": 178, "Se": 149}, "debye_temperature_of_the_mean_frequency_K": 329, "widest_gap_cm-1": 16, "branch_groups": [{"branches": 12, "range_cm-1": [0, 205], "kinetic_energy_percent": {"Se": 73, "Ga": 22}}, {"branches": 6, "range_cm-1": [221, 264], "kinetic_energy_percent": {"Ga": 52, "Se": 44}}, {"branches": 3, "range_cm-1": [278, 313], "kinetic_energy_percent": {"Mg": 73, "Se": 20}}], "zero_point_energy_meV_per_atom": 31.9, "vibrational_free_energy_meV_per_atom": {"50 K": 31, "100 K": 27, "200 K": 6, "298 K": -24, "600 K": -162, "1000 K": -403}, "vibrational_entropy_J_per_K_mol_atoms": {"50 K": 4.6, "100 K": 12.6, "200 K": 25.6, "298 K": 34.6, "600 K": 51.4, "1000 K": 64.0}, "isochoric_heat_capacity_J_per_K_mol_atoms": {"50 K": 7.9, "100 K": 15.4, "200 K": 21.5, "298 K": 23.3, "600 K": 24.5, "1000 K": 24.8}, "isochoric_specific_heat_at_298_K_J_per_g_K": 0.34, "mean_on_site_force_constant_N_per_m": {"Mg": 97, "Ga": 161, "Se": 130}, "rms_displacement_along_one_axis_at_298_K_Å": {"Mg": 0.119, "Ga": 0.106, "Se": 0.107}, "rms_displacement_along_one_axis_at_0_K_Å": {"Mg": 0.06, "Ga": 0.045, "Se": 0.045}, "rms_displacement_by_axis_at_298_K_Å": {"Mg": {"c": 0.129, "perpendicular to c": 0.113}, "Ga": {"c": 0.101, "perpendicular to c": 0.108}, "Se": {"c": 0.107, "perpendicular to c": 0.106}}}, "structure": {"cell": {"a": 5.719, "c": 10.741}, "sites": [["Mg", "2a", 0, 0, 0], ["Ga", "2b", 0, 0, 0.5], ["Ga", "2c", 0, 0.5, 0.25], ["Se", "8g", 0.2308, 0.2445, 0.6357]], "relaxed_in": "r²SCAN+rVV10", "starting_structure": "a calculated one, made by putting other elements into a structure from the Materials Project or the Crystallography Open Database and relaxing it with the learned potential PET-OMat"}, "ground_state": {"method": "r²SCAN+rVV10", "program": "dft", "energy_above_hull_meV_per_atom": 0, "magnetic_order": "none"}, "notes_on_the_results": {"notes": ["The zone's boundary is listed only where a wave doubles the cell. The softest mode there has 62% of its kinetic energy on Se and 34% on Ga.", "The remaining notes are on the crystal's structure and ground state.", "Learned potentials relaxed some other structures of this formula and put them higher, and DFT didn't calculate them, so one may still be lower."]}, "run_times": {"this_property": ["r²SCAN+rVV10 single point, 13 runs (7 atoms, 128 k-points): 16 to 24 s each on 4 vCPUs (AMD EPYC), summing to 4.4 min.", "r²SCAN+rVV10 single point, 38 runs (14 atoms, 64 k-points): 8 to 16 s each on 16 vCPUs (AMD EPYC), summing to 8.4 min.", "r²SCAN DFPT permittivity and Born charges with their ground state (7 atoms, 5×5×5 k-mesh, further k-points of its own for the field's response): 78 s on 4 vCPUs (Intel Xeon Platinum 8488C).", "phonopy, phonon spectrum and thermal properties from given force constants (7 atoms): 2 s on 4 vCPUs (AMD EPYC).", "phonopy, phonon density of states from given force constants (7 atoms): 1 s on 4 vCPUs (AMD EPYC).", "phonopy, phonon dispersion from given force constants (7 atoms): 1 s on 4 vCPUs (AMD EPYC).", "Together these used 2.6 vCPU-hours."]}}